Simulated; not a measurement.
{"formula": "YAl2", "space_group": "Fd-3m", "property": "relaxed structure and ground state", "method": {"name": "rVV10", "program": "VASP 6.6.1", "in_general": "The crystal is relaxed with density functional theory in VASP, a plane-wave PAW code, using rVV10, a nonlocal van der Waals functional, with spin. DFT starts from a learned potential's guess (PET-MAD or PET-OMat) where that lies near the starting structure, and from the starting structure too where the guess goes far. A few collinear magnetic orders are tried wherever a moment survives, and the relaxation keeps the starting symmetry unless such an order lowers it. All this is at 0 K, for perfectly ordered crystals, without zero-point energy, spin–orbit coupling or a Hubbard U. VASP gives the energies, forces and stresses, and our own optimiser moves the atoms and the cell, with the stress corrected for the finite cutoff."}, "values": {"volume_Å3_per_atom": 20.29, "density_g_per_cm3": 3.9, "formation_energy_eV_per_atom": -0.53, "band_gap_eV": 0.0, "magnetic_order": "none"}, "structure": {"origin_choice": 2, "cell": {"a": 7.867}, "sites": [["Y", "8a", 0.125, 0.125, 0.125], ["Al", "16d", 0.5, 0.5, 0.5]], "relaxed_in": "rVV10", "starting_structure": "a calculated one from the Materials Project", "before_relaxation": {"space_group": "Fd-3m", "origin_choice": 2, "cell": {"a": 7.849}, "sites": [["Y", "8a", 0.125, 0.125, 0.125], ["Al", "16d", 0.5, 0.5, 0.5]]}}, "notes_on_the_results": {"notes": ["Relaxed YAl₂: space group Fd-3m, 6 atoms in the primitive cell, 20.29 Å³ per atom, 3.90 g/cm³", "Neighbours: Y has 12 Al at 3.26 Å and 4 Y at 3.41 Å. Al has 6 Al at 2.78 Å and 6 Y at 3.26 Å [icosahedron].", "Formation energy: −0.530 eV per atom, from hcp Y (space group P6_3/mmc) and fcc Al (space group Fm-3m).", "Magnetism: no moments. No lower state came from starting with parallel spins.", "Band gap (rVV10): none, so it is a metal. The density of states at the Fermi level, averaged over about 0.1 eV, is 0.68 per eV per atom."]}, "run_times": {"this_calculation": ["VASP, rVV10 single point, 4 runs (6 atoms): from 19 s (6×6×6 k-mesh, light settings) to 44 s (4×4×4 k-mesh, spin-polarised, light settings) on 16 vCPUs (AMD EPYC), summing to 2.1 min.", "The learned potential PET-OMat, finite-difference Hessian to precondition DFT's relaxation (6 atoms): 13 s on 4 vCPUs (AMD EPYC).", "VASP, rVV10 relaxation (6 atoms, 6×6×6 k-mesh, 4 steps): 68 s on 16 vCPUs (AMD EPYC).", "VASP, rVV10 single point with band energies (6 atoms, 7×7×7 k-mesh, bands at 45 k-points): 35 s on 16 vCPUs (Intel Xeon).", "Together these used 62 vCPU-minutes."]}}